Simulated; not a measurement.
{"formula": "CoBPO4(OH)2", "space_group": "P3_121", "property": "effective masses", "method": {"name": "r²SCAN+U without spin–orbit coupling or phonons, as the bare bands' conductivity masses, averaged over each edge's carriers at 300 K", "program": "The DFT code and BoltzTraP2 26.3.1"}, "notes": ["A carrier's mass is the harmonic mean over directions.", "The distance to the next band is the least at one k-point, among the states within 0.1 eV of the edge.", "A density-of-states mass is that of one band with both spins which would hold as many carriers.", "The moments are held in their order, which a real crystal may have lost at 300 K. Another order, even of nearly the same energy, can halve or double a heavy mass.", "Values are capped at 50 mₑ. A heavier mass is only rough, and the interpolation's noise can make it far too light.", "These masses can depend strongly on the U, and with the same U two codes differed by a quarter in one of our tests. Real carriers in such a crystal may hop as small polarons, which are left out.", "The remaining notes are on the crystal's structure and ground state.", "In our tests on oxides, the gap in r²SCAN with a U missed measured ones by 0.5 eV on average, and was about as often too wide as too narrow.", "r²SCAN+U can choose the wrong magnetic order, or give one to a crystal that really has none."], "caution": "Some of these results are doubtful; see the notes after them.", "structure": {"cell": {"a": 7.467, "c": 12.713}, "sites": [["Co", "3a", 0.1346, 0, "1/3"], ["Co", "3b", 0.2387, 0, "5/6"], ["H", "6c", 0.1073, 0.6437, 0.333], ["H", "6c", 0.27, 0.5669, 0.0776], ["B", "6c", 0.2586, 0.5675, 0.5421], ["P", "6c", 0.0691, 0.3202, 0.9046], ["O", "6c", 0.0247, 0.2158, 0.3302], ["O", "6c", 0.0765, 0.4732, 0.4716], ["O", "6c", 0.0901, 0.8823, 0.4865], ["O", "6c", 0.1682, 0.7554, 0.2826], ["O", "6c", 0.2142, 0.5514, 0.1483], ["O", "6c", 0.2468, 0.7295, 0.607]], "relaxed_in": "r²SCAN+U (U = 2.3 eV on Co)", "starting_structure": "a measured one from the Crystallography Open Database"}, "values": {"electron_mass_mₑ": "over 50", "electron_masses_by_direction_mₑ": {"in the ab plane": "over 50", "along c": "over 50"}, "electron_density_of_states_mass_mₑ": 25, "effective_density_of_conduction_states_at_300_K_per_cm3": 3.1e+21, "conduction_bottom_at": "M", "distance_to_the_next_conduction_band_of_its_spin_eV": 0.0, "distance_to_the_conduction_bottom_of_the_other_spin_eV": 1.35, "hole_mass_mₑ": "over 50", "hole_masses_by_direction_mₑ": {"in the ab plane": "over 50", "along c": 20}, "hole_density_of_states_mass_mₑ": 17, "effective_density_of_valence_states_at_300_K_per_cm3": 1.7e+21, "valence_top_at": "K", "distance_to_the_next_valence_band_of_its_spin_eV": 0.0, "distance_to_the_valence_top_of_the_other_spin_eV": 0.19}, "ground_state": {"method": "r²SCAN+U", "program": "dft", "energy_above_hull_meV_per_atom": 0, "magnetic_order": "ferromagnetic", "kind_of_order_is_decided_in_this_method": false}, "notes_on_the_results": {"notes": ["Electrons, whose edge lies at M: 930 mₑ in the ab plane and 620 along c, with a harmonic mean of 790. Their density-of-states mass, that of one band with both spins which would hold as many carriers as all their valleys do, is 24.6 mₑ. At the edge's own wavevector, the next band of its spin lies 0.02 eV higher. Among the states within 0.1 eV of the edge, that vertical distance falls to zero. The other spin's edge lies about 1.35 eV higher.", "The valence band comes within 0.02 eV of its top at M too.", "Holes, whose edge lies at K: 230 mₑ in the ab plane and 20.3 along c, with a harmonic mean of 52. Their band comes within 0.02 eV of that edge at M, where the gap counts as direct. Their density-of-states mass, that of one band with both spins which would hold as many carriers as all their valleys do, is 16.8 mₑ. At the edge's own wavevector, the next band of its spin lies 0.05 eV lower. Among the states within 0.1 eV of the edge, that vertical distance falls to zero. The other spin's edge lies about 0.19 eV lower.", "The remaining notes are on the crystal's structure and ground state.", "The magnetic order is undecided, since the lowest states are too close to rank with confidence."], "on_the_method": {"known_error": "We have no test on magnets or on bands as narrow as its electrons' and holes', whose masses depend strongly on the functional and the U, and whose real carriers often hop as small polarons."}}, "run_times": {"this_property": ["r²SCAN+U single point with band energies, 6 runs (66 atoms, 72 k-points, spin-polarised): from 70 s (bands at 24 k-points) to 6.8 min (bands at 160 k-points) on 16 vCPUs (AMD EPYC), summing to 24 min.", "BoltzTraP2, band interpolation and Boltzmann transport (66 atoms, 22 bands, 60 irreducible k-points): 8 s on 4 vCPUs (AMD EPYC).", "Together these used 6.4 vCPU-hours."]}}